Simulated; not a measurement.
{"formula": "CdTiO3", "space_group": "Pna2_1", "property": "band gap under pressure", "method": {"name": "r²SCAN, from cells of slightly less and more volume with the shape and atoms relaxed, at 0 K", "program": "dft", "known_error": "In our tests of r²SCAN on nine mostly stiff crystals without moments, the gap's dE/d ln V was on average 1.0 eV from the measured one and its dE/dP 7 meV per GPa, though a soft crystal's error per GPa can be many times that."}, "notes": ["The remaining notes are on the crystal's structure and ground state.", "A real form can lie above another if it is made at high pressure or temperature. DFT can also misrank two forms, as r²SCAN puts rutile above anatase, and hcp Co above bcc.", "The gap in r²SCAN is typically 20 to 30% too narrow, by our tests."], "caution": "Some of these results are doubtful; see the notes after them.", "structure": {"cell": {"a": 5.428, "b": 5.302, "c": 7.67}, "sites": [["Cd", "4a", 0.0396, 0.0103, 0], ["Ti", "4a", 0.0072, 0.499, 0.2517], ["O", "4a", 0.0295, 0.4071, 0.4883], ["O", "4a", 0.1926, 0.8021, 0.2872], ["O", "4a", 0.2157, 0.7951, 0.6902]], "relaxed_in": "r²SCAN", "starting_structure": "a calculated one from the Materials Project"}, "values": {"gap_slope_with_pressure_meV_per_GPa": null, "gap_slope_with_log_volume_eV": null, "least_direct_gap_slope_with_log_volume_eV": null, "hydrostatic_bulk_modulus_GPa": 165}, "measured": ["Measured on CdTiO3 (perovskite, Pnma): bulk modulus 212 GPa (adiabatic aggregate value).", "Measured on CdTiO3 (phase not stated): bulk modulus 214 GPa."], "ground_state": {"method": "r²SCAN", "program": "dft", "energy_above_hull_meV_per_atom": 26, "band_gap_eV": 2.86, "magnetic_order": "none"}, "notes_on_the_results": {"notes": ["With 2% less and more volume (steps of 0.02 in ln V), and the shape and atoms relaxed, the pressure changes by +3.54 and −3.06 GPa, which is a bulk modulus of 165 GPa. Each 1% of volume changes a by 0.28%, b by 0.22% and c by 0.50%.", "The r²SCAN gap changes by −110 meV when squeezed and by +45 meV when stretched. Those make no single slope. The squeezed side alone gives a dE/d ln V of 5.49 eV and the stretched side 2.23, and neither counts as a result.", "The least direct gap changes by −111 meV when squeezed and by +44 meV when stretched. Those make no single slope. The squeezed side alone gives a dE/d ln V of 5.53 eV and the stretched side 2.19, and neither counts as a result.", "The remaining notes are on the crystal's structure and ground state.", "The crystal lies 26 meV per atom above another structure of this formula, one from the Materials Project in space group R-3."]}, "run_times": {"this_property": ["r²SCAN relaxation in a fixed cell, 8 runs (20 atoms, 200 k-points): from 15 s (4 steps) to 66 s (6 steps) on 16 vCPUs, summing to 5.4 min.", "r²SCAN single point with band energies (20 atoms, 54 k-points, bands at 42 k-points): 33 s on 4 vCPUs (Intel Xeon).", "r²SCAN single point with band energies, 2 runs (20 atoms, 36 k-points, bands at 54 k-points): 5 to 16 s each on 16 vCPUs.", "Together these used 94 vCPU-minutes."]}}